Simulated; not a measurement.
{"formula": "La3Ir3Ga", "space_group": "Cmcm", "property": "electric field gradients and quadrupole couplings", "method": {"name": "r²SCAN", "program": "dft", "known_error": "These runs use's own PAW data, which differ from the ground state's."}, "notes": ["The gradients are for atoms at rest. Vzz is the tensor's principal value of largest size. A coupling is the size of eQVzz/h, for the isotope's tabulated quadrupole moment Q (Stone, IAEA, INDC(NDS)-0833, 2021). A site's number counts its element's sites in the structure's order.", "Spin–orbit coupling is left out, which can move the gradients at and beside Ir. In our tests it moved some heavy elements' by next to nothing, and Bi's in Bi₂Se₃ by over half."], "caution": "Some of these results are doubtful; see the notes after them.", "values": {"sites": {"La1": {"Vzz_1e21_V_per_m2": 4.96, "asymmetry": 0.43, "isotope": "139La", "quadrupole_coupling_size_MHz": 24.7, "highest_NQR_line_MHz": 5.19}, "La2": {"Vzz_1e21_V_per_m2": 10.3, "asymmetry": 0.68, "isotope": "139La", "quadrupole_coupling_size_MHz": 51.3, "highest_NQR_line_MHz": 10.5}, "Ir1": {"Vzz_1e21_V_per_m2": 31.4, "asymmetry": 0.02, "Vzz_axis": "along a", "isotope": "191Ir", "quadrupole_coupling_size_MHz": 619, "highest_NQR_line_MHz": 310}, "Ir2": {"Vzz_1e21_V_per_m2": 29.1, "asymmetry": 0.71, "Vzz_axis": "at 89° to its shortest bond (to Ga)", "isotope": "191Ir", "quadrupole_coupling_size_MHz": 574, "highest_NQR_line_MHz": 311}, "Ga": {"Vzz_1e21_V_per_m2": 13.4, "asymmetry": 0.22, "isotope": "69Ga", "quadrupole_coupling_size_MHz": 55.2, "highest_NQR_line_MHz": 27.8}}}, "structure": {"cell": {"a": 4.172, "b": 10.871, "c": 14.094}, "sites": [["La", "4c", 0, 0.0175, 0.25], ["La", "8f", 0, 0.2911, 0.1077], ["Ir", "4c", 0, 0.7378, 0.25], ["Ir", "8f", 0, 0.4239, 0.5866], ["Ga", "4a", 0, 0, 0]], "relaxed_in": "r²SCAN", "starting_structure": "a calculated one from the Alexandria database"}, "ground_state": {"method": "r²SCAN", "program": "dft", "energy_above_hull_meV_per_atom": 40, "magnetic_order": "none"}, "notes_on_the_results": {"notes": ["By Löwdin's projections in the DFT code, Ir1's d orbitals hold 8.06 electrons, and dxy + dx²−y² − (dxz + dyz)/2 − dz² is −0.06, with z along the axis of Vzz; Ir2's d orbitals hold 8.14 electrons, and dxy + dx²−y² − (dxz + dyz)/2 − dz² is −0.09, with z along the axis of Vzz. These counts move charge from anions to cations, so they compare only between sites with like neighbours, and to about 0.03 electron. A positive imbalance makes Vzz more positive, but uneven p orbitals, which aren't counted, often outweigh it.", "The gradient at Ir1 and Ir2 is less sure than the known error says.", "At La1, La2 and Ga, a coarser mesh of k-points may change the gradient by up to a quarter, or by 0.04 × 10²¹ V/m² where it is small."]}, "run_times": {"this_property": ["r²SCAN single point with electric field gradients (14 atoms, 648 k-points): 5.1 min on 4 vCPUs (Intel Xeon).", "r²SCAN single point with electric field gradients on a coarser k-mesh as a check (14 atoms, 288 k-points): 93 s on 4 vCPUs (Intel Xeon).", "r²SCAN single point (14 atoms, 288 k-points): 14 s on 16 vCPUs (AMD EPYC).", "Together these used 30 vCPU-minutes."]}}